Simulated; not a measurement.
{"material": "amorphous SiO₂/largely crystalline HfO₂ with an oxide layer of 50% Pm and 50% Sm, at 10.9×10¹⁴ cations/cm²", "family": "thinner and thicker dipole layers between amorphous silica and largely crystalline hafnia", "design": {"dopant": "Pm", "codopant": "Sm", "share": 50, "cations": 12}, "added_cations_1e14_per_cm2": {"Pm": 5.44, "Sm": 5.44}, "method": "Learned potentials made this structure. NEP89 quenched the two films, and PET-MAD relaxed them, and then, with every mass set to 25 u, melted the middle of the stack at 5000 K, held it at 3200 K for 4.5 ps, cooled it to 1400 K in 9 ps and then to 100 K, and relaxed it. r²SCAN in our DFT code at 500 eV (PAW, Γ point, dipole correction) then relaxed it for up to 12 steps, towards 0.12 eV/Å. Atoms tagged 0 stayed where the potentials put them, and those tagged 2 moved as one body. The undoped stacks' and crystalline oxides' values were calculated beforehand in our DFT code, with the same PAW files. A threshold shift is the vacuum step of a blank, which is the same stack with a layer of HfO₂, less this stack's. The learned potential is poor for open 4f shells, so it melted La in place of Pm, and only the DFT relaxation tells the two apart. There Pm is trivalent, with its 4f electrons held in the core, so their levels are left out of the gap. The learned potential is poor for open 4f shells, so it melted Y in place of Sm, and only the DFT relaxation tells the two apart. There Sm is trivalent, with its 4f electrons held in the core, so their levels are left out of the gap. The blank's layer has as many cations as this one. What HSE06 adds to the blank is taken from a blank with eight. No cell was tested for whether bonds still join the silica to the hafnia.", "check_against_measurements": "At this dose the method failed its check. With La, Al and Y, mean shifts from the blank were 0.37 V off, where predicting no shift gives 0.29, though the three came out in the measured order. From the stack with no layer, which wasn't the check's zero, they were 0.20 V off. The measured values were interpolated or scaled from other doses, and the other elements and quantities are unchecked at this one. No measured shift was compared for Pm. No measured shift was compared for Sm.", "limits": "There is no silicon channel, gate metal or fixed charge, and the layer was put at the interface by hand. The potentials have no explicit long-range electrostatics. PET-MAD's energies favour large dipoles more than r²SCAN's do, so it probably exaggerates differences between layers. The slab's free faces can set its gap. The melt's height is fixed by an assumed volume for each oxide, which the added thickness mostly repeats.", "note": "This is one small glass. Its step scatters from glass to glass by 0.6 to 1.2 V, depending on the layer, so only the mean of many is a prediction. A state's shares are as our DFT code divides it among the atoms, and another division would give other shares.", "caution": "Some of these results are doubtful; see the notes after them.", "zero_of_the_shifts": "The blank only adds HfO₂ to HfO₂, which should shift nothing, yet its vacuum step lies 0.41 ± 0.05 V from that of the stack with no layer, for an unknown cause. So the zero of these shifts is unsure by about that much, and those from the blank were mostly more negative than the measured ones.", "threshold_shift_of_all_cells_V": {"mean": -0.766, "standard_error": 0.071, "cells": 128, "mean_from_the_stack_with_no_layer": -0.356}, "r2SCAN": {"vacuum_step_hafnia_less_silica_eV": -0.087, "slab_gap_eV": 3.798, "highest_filled_state_shares": {"O": 0.94, "Si": 0.0, "Hf": 0.02, "Pm": 0.02, "Sm": 0.02}, "lowest_empty_state_shares": {"O": 0.65, "Si": 0.25, "Hf": 0.0, "Pm": 0.01, "Sm": 0.09}, "threshold_shift_V": -1.708, "largest_force_left_eV_per_angstrom": 0.329, "dopants": {"Pm": {"effective_coordination_number": 5.38, "oxygen_bond_angstrom": 2.362, "share_of_its_oxygens_on_Si": 0.48, "share_of_its_oxygens_on_Hf": 0.41}, "Sm": {"effective_coordination_number": 5.18, "oxygen_bond_angstrom": 2.304, "share_of_its_oxygens_on_Si": 0.44, "share_of_its_oxygens_on_Hf": 0.41}}, "Si_O_Si_bridges": 40, "oxygens_on_one_Si": 16, "O_O_bonds": 0}, "structure_from_the_learned_potentials": {"cell_angstrom": [10.5, 10.5, 31.0], "elements": "O O O O O O O O O O Si O O Si O Si O Si Si Si O O Si O Si Si O O O O O O O O O Si Si Si Si O O O O Si Si Si Si O O O O O O Si O Si Si Si O Si Si O O O Si O O O O O O O O O Hf O O Hf O O O O Hf Hf O Hf Hf O O O O O O O Hf Hf Hf O O O Hf O O O O Hf O O O O O Hf Hf O O O O Hf O O O Hf Hf O O Hf Hf O O O Hf O Hf O O Hf Hf O Hf O Hf O O O O O O O Pm O O Sm O O O Sm O O O O Pm Sm Pm O Sm Pm Pm O O O Sm Sm Pm O", "tags": "111111010110011001101100110001111110100000001100101011010100010101000000212212122222111121121111122112211112221212222211212122112222211111212211111111111111111111111111111111", "positions_angstrom": [[2.656, 7.273, 18.142], [6.129, 4.612, 17.491], [1.226, 3.395, 11.673], [0.101, 0.062, 11.159], [9.621, 4.761, 11.25], [6.146, 0.774, 14.726], [4.453, 9.65, 6.883], [9.47, 2.184, 12.204], [8.537, 1.467, 6.434], [8.428, 7.05, 10.645], [3.142, 6.892, 16.597], [7.376, 3.233, 5.121], [0.946, 4.693, 7.123], [3.423, 5.644, 11.635], [5.482, 0.494, 10.817], [6.876, 3.673, 9.044], [5.668, 2.308, 6.646], [4.097, 0.851, 11.69], [2.243, 3.17, 10.46], [7.638, 4.477, 6.162], [7.422, 4.742, 10.115], [6.999, 2.133, 9.537], [7.037, 1.801, 5.906], [3.736, 7.984, 8.942], [5.442, 2.115, 14.253], [9.894, 10.134, 9.741], [4.227, 7.091, 6.535], [0.634, 2.072, 6.714], [2.06, 8.692, 7.016], [1.178, 1.366, 13.437], [2.481, 6.76, 12.232], [4.776, 6.332, 10.914], [4.402, 1.783, 13.026], [2.986, 4.626, 10.426], [7.484, 8.525, 12.573], [10.15, 5.696, 7.146], [7.618, 8.432, 10.972], [1.544, 3.213, 7.452], [5.978, 0.838, 9.293], [6.539, 0.26, 5.529], [0.088, 8.867, 8.848], [5.784, 6.479, 8.511], [7.687, 3.846, 7.66], [4.573, 2.698, 7.772], [6.794, 7.661, 13.804], [5.064, 7.343, 9.674], [0.469, 8.68, 7.266], [9.09, 5.178, 6.021], [6.148, 8.377, 10.259], [5.279, 3.87, 8.686], [3.422, 9.997, 12.149], [10.352, 9.984, 6.491], [3.175, 1.918, 10.842], [10.35, 0.81, 12.681], [9.738, 0.863, 8.621], [10.228, 3.628, 12.296], [5.798, 6.813, 6.904], [8.883, 5.62, 10.123], [4.536, 1.378, 8.728], [9.944, 0.983, 7.02], [3.575, 8.362, 7.353], [8.414, 9.631, 10.242], [6.461, 5.6, 6.075], [2.969, 5.353, 16.074], [6.073, 9.755, 6.746], [6.979, 6.06, 13.425], [9.519, 5.755, 8.64], [6.605, 8.215, 6.594], [3.15, 3.108, 7.111], [6.627, 10.364, 8.161], [1.504, 2.949, 9.04], [10.481, 7.232, 6.749], [4.633, 1.369, 24.062], [0.992, 5.794, 20.213], [1.13, 8.09, 25.451], [1.128, 9.344, 23.868], [7.905, 10.438, 20.104], [6.379, 5.505, 24.351], [6.402, 3.309, 13.722], [1.133, 6.618, 24.064], [6.379, 4.13, 25.821], [8.126, 9.346, 23.868], [9.88, 5.507, 24.351], [4.632, 2.838, 25.453], [4.563, 0.063, 20.28], [1.243, 4.25, 21.678], [2.812, 1.42, 20.557], [9.865, 4.82, 22.226], [8.13, 6.621, 24.061], [7.943, 5.234, 20.185], [2.842, 0.003, 22.22], [1.133, 4.092, 23.871], [4.848, 7.767, 19.952], [6.338, 2.763, 22.002], [3.102, 6.377, 19.958], [1.084, 9.218, 21.72], [6.355, 1.323, 20.528], [2.882, 1.69, 25.879], [2.88, 4.131, 25.83], [0.902, 2.679, 20.445], [8.029, 3.986, 21.767], [9.875, 1.692, 25.878], [2.882, 6.942, 25.879], [6.42, 5.279, 22.291], [2.85, 2.852, 22.023], [6.396, 6.564, 20.666], [4.595, 2.551, 20.254], [6.38, 9.382, 25.826], [8.13, 1.374, 24.053], [4.63, 6.62, 24.06], [9.569, 5.204, 18.094], [9.878, 0.256, 24.352], [4.603, 3.913, 21.791], [6.379, 6.939, 25.878], [9.88, 6.942, 25.877], [4.636, 9.345, 23.866], [4.627, 4.093, 23.87], [2.88, 0.256, 24.351], [2.712, 8.042, 21.333], [2.965, 4.572, 18.995], [1.129, 1.368, 24.068], [4.568, 9.128, 21.643], [4.632, 8.09, 25.451], [9.855, 10.494, 22.153], [2.88, 9.383, 25.82], [8.13, 2.84, 25.447], [6.709, 0.922, 16.637], [2.949, 5.378, 22.098], [8.13, 4.098, 23.865], [6.385, 1.689, 25.876], [8.129, 8.09, 25.452], [9.878, 4.133, 25.822], [6.382, 0.253, 24.35], [6.377, 0.024, 22.187], [5.134, 10.121, 17.244], [9.656, 6.708, 19.454], [8.146, 9.183, 21.621], [6.411, 8.036, 22.015], [1.13, 2.841, 25.455], [4.882, 5.268, 20.284], [2.881, 5.503, 24.356], [9.875, 9.383, 25.824], [9.945, 8.071, 21.222], [8.265, 2.545, 20.383], [5.194, 7.856, 13.841], [10.497, 4.099, 13.78], [8.056, 10.044, 16.871], [2.814, 1.654, 18.503], [6.406, 8.355, 17.616], [7.957, 2.453, 16.245], [10.072, 7.943, 18.041], [10.024, 1.585, 15.748], [1.341, 10.365, 20.049], [4.767, 7.096, 16.622], [7.477, 7.815, 15.269], [4.465, 3.22, 18.135], [7.78, 7.741, 19.732], [1.252, 2.811, 16.046], [9.864, 2.217, 18.045], [6.366, 1.918, 18.464], [2.575, 9.965, 17.662], [9.874, 1.086, 19.84], [9.753, 8.678, 15.911], [4.619, 2.796, 15.537], [3.214, 8.379, 13.486], [1.025, 3.92, 17.995], [2.237, 3.341, 14.174], [9.618, 10.486, 13.879], [4.133, 4.762, 12.811], [0.638, 10.348, 16.575], [6.223, 4.648, 12.139], [8.021, 3.602, 18.19], [5.555, 5.161, 15.443], [2.455, 8.051, 15.636]]}, "structure_after_r2SCAN": {"cell_angstrom": [10.5, 10.5, 31.0], "elements": "O O O O O O O O O O Si O O Si O Si O Si Si Si O O Si O Si Si O O O O O O O O O Si Si Si Si O O O O Si Si Si Si O O O O O O Si O Si Si Si O Si Si O O O Si O O O O O O O O O Hf O O Hf O O O O Hf Hf O Hf Hf O O O O O O O Hf Hf Hf O O O Hf O O O O Hf O O O O O Hf Hf O O O O Hf O O O Hf Hf O O Hf Hf O O O Hf O Hf O O Hf Hf O Hf O Hf O O O O O O O Pm O O Sm O O O Sm O O O O Pm Sm Pm O Sm Pm Pm O O O Sm Sm Pm O", "tags": "111111010110011001101100110001111110100000001100101011010100010101000000212212122222111121121111122112211112221212222211212122112222211111212211111111111111111111111111111111", "positions_angstrom": [[2.399, 7.156, 17.88], [5.911, 4.449, 17.06], [1.233, 3.456, 11.686], [0.219, 0.017, 11.074], [9.607, 4.71, 11.21], [5.751, 0.704, 14.556], [4.453, 9.65, 6.883], [9.497, 2.089, 12.06], [8.537, 1.467, 6.434], [8.481, 7.067, 10.619], [2.931, 6.864, 16.344], [7.376, 3.233, 5.121], [0.946, 4.693, 7.123], [3.334, 5.695, 11.564], [5.481, 0.428, 10.77], [6.876, 3.673, 9.044], [5.668, 2.308, 6.646], [4.121, 0.927, 11.593], [2.224, 3.182, 10.454], [7.638, 4.477, 6.162], [7.41, 4.765, 10.081], [6.982, 2.146, 9.572], [7.037, 1.801, 5.906], [3.736, 7.984, 8.942], [5.336, 2.174, 14.149], [9.905, 10.121, 9.723], [4.227, 7.091, 6.535], [0.634, 2.072, 6.714], [2.06, 8.692, 7.016], [1.149, 1.397, 13.397], [2.312, 6.802, 12.011], [4.713, 6.351, 10.896], [4.637, 2.084, 12.644], [3.021, 4.597, 10.374], [7.443, 8.474, 12.553], [10.15, 5.696, 7.146], [7.631, 8.415, 10.958], [1.544, 3.213, 7.452], [5.978, 0.838, 9.293], [6.539, 0.26, 5.529], [0.088, 8.867, 8.848], [5.784, 6.479, 8.511], [7.687, 3.846, 7.66], [4.573, 2.698, 7.772], [6.682, 7.516, 13.664], [5.062, 7.34, 9.674], [0.469, 8.68, 7.266], [9.09, 5.178, 6.021], [6.174, 8.361, 10.223], [5.279, 3.87, 8.686], [3.41, 10.159, 12.182], [10.352, 9.984, 6.491], [3.112, 1.888, 10.737], [10.417, 0.74, 12.568], [9.738, 0.863, 8.621], [10.186, 3.56, 12.244], [5.798, 6.813, 6.904], [8.873, 5.613, 10.124], [4.536, 1.378, 8.728], [9.944, 0.983, 7.02], [3.575, 8.362, 7.353], [8.433, 9.646, 10.272], [6.461, 5.6, 6.075], [2.793, 5.503, 15.472], [6.073, 9.755, 6.746], [6.782, 5.947, 13.17], [9.519, 5.755, 8.64], [6.605, 8.215, 6.594], [3.15, 3.108, 7.111], [6.627, 10.364, 8.161], [1.504, 2.949, 9.04], [10.481, 7.232, 6.749], [4.45, 1.004, 23.684], [0.859, 5.423, 19.85], [0.948, 7.725, 25.073], [0.946, 8.979, 23.49], [7.637, 10.044, 19.707], [6.197, 5.14, 23.973], [6.397, 3.358, 13.879], [0.95, 6.253, 23.685], [6.196, 3.766, 25.443], [7.944, 8.981, 23.49], [9.698, 5.142, 23.973], [4.45, 2.473, 25.075], [4.373, -0.258, 19.917], [1.058, 3.892, 21.36], [2.628, 1.108, 20.232], [9.678, 4.485, 21.851], [7.947, 6.256, 23.683], [7.767, 4.885, 19.829], [2.658, -0.334, 21.857], [0.951, 3.728, 23.493], [4.725, 7.471, 19.549], [6.155, 2.416, 21.626], [2.938, 6.091, 19.589], [0.909, 8.877, 21.363], [6.172, 1.009, 20.153], [2.7, 1.326, 25.501], [2.697, 3.767, 25.451], [0.748, 2.357, 20.071], [7.87, 3.6, 21.377], [9.693, 1.327, 25.5], [2.7, 6.577, 25.501], [6.249, 4.911, 21.914], [2.672, 2.513, 21.703], [6.223, 6.209, 20.317], [4.379, 2.247, 19.883], [6.197, 9.017, 25.448], [7.948, 1.009, 23.674], [4.448, 6.256, 23.682], [9.481, 5.002, 17.743], [9.695, -0.109, 23.974], [4.428, 3.576, 21.427], [6.196, 6.574, 25.5], [9.698, 6.577, 25.499], [4.454, 8.98, 23.488], [4.445, 3.728, 23.492], [2.697, -0.109, 23.973], [2.56, 7.719, 20.98], [2.866, 4.514, 18.328], [0.947, 1.004, 23.69], [4.402, 8.806, 21.271], [4.449, 7.725, 25.073], [9.67, 10.11, 21.776], [2.698, 9.018, 25.442], [7.948, 2.475, 25.069], [6.556, 0.598, 16.407], [2.757, 5.027, 21.728], [7.948, 3.733, 23.487], [6.202, 1.324, 25.498], [7.947, 7.725, 25.074], [9.696, 3.768, 25.444], [6.2, -0.112, 23.972], [6.193, -0.319, 21.812], [4.934, 9.901, 17.006], [9.504, 6.454, 19.116], [7.965, 8.853, 21.264], [6.238, 7.68, 21.658], [0.948, 2.477, 25.077], [4.664, 4.967, 19.96], [2.699, 5.139, 23.978], [9.693, 9.018, 25.445], [9.785, 7.709, 20.882], [8.107, 2.146, 20.011], [5.085, 7.76, 13.714], [10.329, 3.976, 13.759], [7.864, 9.717, 16.795], [2.562, 1.356, 18.202], [6.173, 8.149, 17.495], [7.806, 2.052, 15.909], [9.935, 7.769, 17.8], [10.026, 1.599, 15.438], [1.213, 9.988, 19.672], [4.55, 7.015, 16.451], [7.312, 7.588, 15.163], [4.194, 2.918, 17.633], [7.61, 7.391, 19.364], [1.326, 2.836, 15.978], [9.69, 2.127, 17.668], [6.19, 1.66, 18.112], [2.352, 9.705, 17.481], [9.676, 0.547, 19.103], [9.542, 8.606, 15.777], [4.26, 2.867, 15.184], [3.07, 8.408, 13.387], [0.808, 3.669, 17.968], [2.133, 3.526, 14.128], [9.682, 10.32, 13.69], [3.95, 4.841, 12.813], [0.317, 10.265, 16.621], [6.013, 4.319, 12.01], [7.797, 3.438, 17.798], [5.258, 5.246, 15.144], [2.253, 8.146, 15.53]]}, "notes_on_the_results": {"known_limit": "Where our DFT code holds a lanthanide's 4f shell in the core, it uses pslibrary's PAW files with an added f projector. That projector was set by agreement with VASP, so a repeat in VASP isn't wholly independent. "}, "run_times": ["melt and quench of 2 cells with the learned potential PET-MAD, 64 runs (174 atoms): 3,325 to 5,804 s each on 4 vCPUs (AMD EPYC, Intel Xeon).", "r²SCAN relaxation in our DFT code, 128 runs (174 atoms): 193 to 1,130 s each on 16 vCPUs (AMD EPYC, Intel Xeon).", "HSE06 single point in our DFT code, 4 runs (174 atoms): 570 to 1,102 s each on 16 vCPUs (AMD EPYC, Intel Xeon)."]}